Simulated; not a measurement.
{"formula": "Sr2AlV11O22", "space_group": "Amm2", "property": "relaxed structure and formation energy", "method": {"name": "r²SCAN+U (U = 1 eV on V)", "program": "dft", "known_error": "On oxides and halides with a U in our tests, it missed measured formation enthalpies by 0.03 eV per atom and volumes by 1% on average. Its competing phases and elements may have used any of our builds. Put on one zero, their energies agreed within 0.13 meV per atom in nine of ten, but about one magnetic run in fifty ended in another state."}, "notes": ["The hull is built from a list of measured and predicted phases of these elements, in the same method. Most of those were relaxed by a learned potential and then loosely by DFT, which in a few left the potential's cell as it was.", "The energies of the metals with a U, and of O₂, F₂ and Cl₂, each have a shift that is fitted to measured formation enthalpies.", "A label such as Sr1 counts that element's sites, in the structure's order.", "The formation energy is relative to fcc Sr (ferromagnetic in r²SCAN, unlike the real metal; the moments lower that metal by about 8 meV per Sr atom), fcc Al, V's fitted energy and O₂'s fitted energy.", "Its gap is called direct or indirect in the zone of the magnetic cell, which is twice as large as the crystal's primitive cell and folds its bands.", "In our tests on oxides, the gap in r²SCAN with a U missed measured ones by 0.5 eV on average, and was about as often too wide as too narrow.", "r²SCAN+U can choose the wrong magnetic order, or give one to a crystal that really has none."], "caution": "Some of these results are doubtful; see the notes after them.", "values": {"formation_energy_eV_per_atom": -2.694, "energy_above_hull_meV_per_atom": 15, "band_gap_eV": 0.35, "gap_is_direct": false, "least_direct_gap_eV": 0.39, "density_g_per_cm3": 4.87, "volume_Å3_per_atom": 10.56, "magnetic_order": "antiferromagnetic", "kind_of_order_is_decided_in_this_method": true, "net_moment_μB_per_formula_unit": 0.0, "dimensions_of_bonding": 3, "is_polar": false, "nearest_neighbours_Å": {"Al–O": 1.75, "V–O": 1.83, "Sr–O": 2.74}, "neighbours": {"Sr1 and Sr2": "12 O at 2.74 to 2.93 Å [SrO₁₂ anticuboctahedron]", "Al": "5 O (1 at 1.75, 2 at 1.78 and 2 at 2.13 Å) [AlO₅ trigonal bipyramid]", "V1": "5 O (1 at 1.83, 2 at 1.86 and 2 at 2.17 Å) [VO₅ trigonal bipyramid]", "V2, V3 and V4": "6 O at 1.93 to 2.07 Å [VO₆ octahedron, angles 78 to 102°]", "V5": "6 O at 1.93 to 2.00 Å [VO₆ octahedron, angles 85 to 94°]", "O1 and O7": "1 Al at 1.75 to 1.78 Å, 2 V at 2.04 to 2.05 Å and 2 Sr at 2.87 to 2.92 Å", "O2 and O8": "3 V at 1.83 to 2.03 Å and 2 Sr at 2.88 to 2.93 Å", "O3": "3 V (2 at 2.00 and 1 at 2.06 Å) and 1 Al at 2.13 Å", "O4, O5, O9 and O10": "3 V at 1.93 to 2.02 Å and 1 Sr at 2.74 to 2.76 Å", "O6": "4 V (2 at 1.99, 1 at 2.07 and 1 at 2.17 Å)"}, "shortest_distances_of_other_pairs_Å": {"V–V": 2.62, "Sr–Al": 3.32, "Sr–V": 3.32, "Al–V": 3.57}, "lowest_mixture_of_other_formulas": [{"formula": "V2O3", "space_group": "C2/c", "share_of_atoms": 0.394, "formation_energy_eV_per_atom": -2.517, "structure_is_from": "the Materials Project"}, {"formula": "V3O5", "space_group": "P-1", "share_of_atoms": 0.296, "formation_energy_eV_per_atom": -2.519, "structure_is_from": "the Materials Project"}, {"formula": "Sr3V2O8", "space_group": "R-3m", "share_of_atoms": 0.241, "formation_energy_eV_per_atom": -3.057, "structure_is_from": "the Materials Project"}, {"formula": "Al2O3", "space_group": "R-3c", "share_of_atoms": 0.069, "formation_energy_eV_per_atom": -3.397, "structure_is_from": "the Materials Project"}], "energy_above_that_mixture_meV_per_atom": 15}, "structure": {"cell": {"a": 13.135, "b": 5.747, "c": 10.077}, "sites": [["Sr", "2a", 0, 0, -0.0018], ["Sr", "2b", 0.5, 0, 0.3363], ["Al", "2a", 0, 0, 0.3339], ["V", "2b", 0.5, 0, 0.0007], ["V", "4c", 0.0996, 0, 0.6639], ["V", "4c", 0.2486, 0, 0.1676], ["V", "4c", 0.3963, 0, 0.6702], ["V", "8f", 0.2487, 0.2498, 0.4172], ["O", "2a", 0, 0, 0.5076], ["O", "2b", 0.5, 0, 0.8194], ["O", "4c", 0.1621, 0, 0.3382], ["O", "4c", 0.1705, 0, 0.8413], ["O", "4c", 0.3278, 0, 0.4925], ["O", "4c", 0.3345, 0, -0.0042], ["O", "4d", 0, 0.2334, 0.7448], ["O", "4e", 0.5, 0.2206, 0.5936], ["O", "8f", 0.1688, 0.2416, 0.0787], ["O", "8f", 0.3303, 0.2398, 0.2564]], "relaxed_in": "r²SCAN+U (U = 1 eV on V)", "before_relaxation": {"source": "a calculated one from the Materials Project", "space_group": "Amm2", "cell": {"a": 13.379, "b": 5.828, "c": 10.263}, "sites": [["Sr", "2a", 0, 0, 0], ["Sr", "2b", 0.5, 0, 0.3322], ["Al", "2a", 0, 0, 0.3337], ["V", "2b", 0.5, 0, 0.0007], ["V", "4c", 0.1011, 0, 0.667], ["V", "4c", 0.2505, 0, 0.1662], ["V", "4c", 0.3965, 0, 0.6677], ["V", "8f", 0.248, 0.2425, 0.4171], ["O", "2a", 0, 0, 0.507], ["O", "2b", 0.5, 0, 0.8148], ["O", "4c", 0.1611, 0, 0.3275], ["O", "4c", 0.1717, 0, 0.8475], ["O", "4c", 0.3321, 0, 0.4932], ["O", "4c", 0.333, 0, 0.0049], ["O", "4d", 0, 0.2325, 0.7458], ["O", "4e", 0.5, 0.2249, 0.5953], ["O", "8f", 0.171, 0.2392, 0.083], ["O", "8f", 0.3279, 0.2328, 0.2551]]}}, "notes_on_the_results": {"notes": ["DFT reaches this structure both by itself and after a learned potential has taken the relaxation's first steps. No distortion of lower symmetry was looked for, except any that an order of spins or orbitals brings, so the crystal may be unstable against one.", "The crystal's structure is within 0.1 Å of space group P-6m2.", "Through its 12 O, Sr1 shares faces with 6 V, edges with 3 Al and 6 V, and corners with 6 Sr. Through its 12 O, Sr2 shares faces with 6 V, edges with 9 V, and corners with 6 Sr. Through its 5 O, Al shares edges with 3 Sr, and corners with 12 V. Through its 5 to 6 O, each V shares faces with 0 to 3 Sr and 0 to 1 V, edges with 0 to 3 Sr and 0 to 4 V, and corners with 0 to 3 Al and 5 to 12 V (V–O–V 122 to 138°).", "No other structure of this formula was found to lie lower.", "Occupations of the d shells' natural orbitals, out of 1 for each spin, with U = 1 eV on V: V1, majority 0.96, 0.93, 0.30, 0.27, 0.21 and minority 0.20, 0.19, 0.17, 0.07 × 2; V2, majority 0.93, 0.91, 0.29, 0.24, 0.15 and minority 0.23, 0.21, 0.11, 0.09, 0.08; V5, majority 0.97, 0.41, 0.36, 0.29, 0.27 and minority 0.28, 0.27, 0.14, 0.13, 0.10; V4, majority 0.92, 0.88, 0.31, 0.26, 0.18 and minority 0.23, 0.21, 0.10, 0.08 × 2. Other sites are left out.", "The electrons with a U may settle in several states, and this is the lowest that a search found in this cell. The orbitals with a U have less symmetry than the starting structure, and the atoms were free to follow."]}, "run_times": {"relaxation_and_ground_state": ["The learned potential PET-OMat, first guess at the structure, which DFT may not use (36 atoms): 32 s on 4 vCPUs (AMD EPYC).", "r²SCAN+U single point, 11 runs (36 atoms, spin-polarised): from 61 s (32 k-points) to 8.0 min (128 k-points) on 4 vCPUs, summing to 28 min.", "r²SCAN+U single point (36 atoms, 32 k-points, spin-polarised): 40 s on 16 vCPUs (AMD EPYC).", "r²SCAN+U search for the lowest filling of the orbitals, 4 runs (36 atoms, spin-polarised, light settings): from 8.8 min (9 k-points) to 29 min (12 k-points) on 4 vCPUs, summing to 64 min.", "r²SCAN+U search for the lowest filling of the orbitals (72 atoms, 9 k-points, spin-polarised, light settings): 7.2 min on 16 vCPUs (AMD EPYC).", "r²SCAN+U relaxation, 3 runs (36 atoms, spin-polarised): from 2.0 min (60 k-points, 6 steps) to 17 min (147 k-points, 23 steps) on 16 vCPUs (AMD EPYC), summing to 21 min.", "r²SCAN+U relaxation, 2 runs (36 atoms, spin-polarised): 2.7 min (24 k-points, 9 steps) and 5.4 min (30 k-points, 2 steps) on 4 vCPUs.", "r²SCAN+U relaxation (36 atoms, 252 k-points, spin-polarised, 2 steps): 14 s on one H100 GPU.", "r²SCAN+U single point, 2 runs (36 atoms, 32 k-points, spin-polarised): 2.4 to 3.0 min each on 4 vCPUs (Intel Xeon 6975P-C).", "r²SCAN+U single point (72 atoms, 12 k-points, spin-polarised, light settings): 62 s on 16 vCPUs (AMD EPYC).", "r²SCAN+U single point, 50 runs (light settings): from 22 s (72 atoms, 12 k-points, spin-polarised) to 3.2 min (72 atoms, 36 k-points, spin-polarised) on 16 vCPUs, summing to 61 min.", "r²SCAN+U relaxation, 9 runs (spin-polarised): from 4.8 min (72 atoms, 30 k-points, 9 steps) to 11 min (36 atoms, 60 k-points, 22 steps) on 16 vCPUs (AMD EPYC), summing to 67 min.", "r²SCAN+U single point with band energies, 2 runs (72 atoms, 126 k-points, spin-polarised): 4.1 min (bands at 30 k-points) and 6.3 min (bands at 88 k-points) on 16 vCPUs (AMD EPYC).", "Together these used 52 vCPU-hours and 14 s of an H100."]}}